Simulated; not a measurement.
{"formula": "Mn2(CO3)3", "space_group": "P1", "property": "Bader charges", "method": {"name": "r²SCAN+U (U = 1.7 eV on Mn), with Bader's analysis of the density", "program": "our DFT code", "known_error": "In our tests on over 100 crystals, our DFT code's and VASP's mean charges of an element differed by 0.01 e in the median, and by about 0.3 e at most, in perchlorates, where our DFT code's match a calculation with all the electrons."}, "notes": ["Sites are numbered by element in the order of the structure's list, and are given only where an element's atoms differ by 0.05 e or more.", "A Bader charge is not an oxidation state: in a salt it's usually smaller, and in an alloy it also counts how the atoms share the space.", "Our own script averages the atoms' charges, and gives any maximum of the density on a bond between two like atoms of a non-metal or metalloid to those atoms.", "The remaining notes are on the crystal's structure and ground state.", "In our tests on oxides, the gap in r²SCAN with a U missed measured ones by 0.5 eV on average, and was about as often too wide as too narrow.", "r²SCAN+U can choose the wrong magnetic order, or give one to a crystal that really has none.", "With a U, an order of the d orbitals can distort a crystal far more than it really does."], "caution": "The crystal's structure or ground state is in some doubt; see the notes after the results.", "structure": {"cell": {"a": 7.534, "b": 7.553, "c": 7.564, "alpha": 107.56, "beta": 105.67, "gamma": 106.67}, "sites": [["Mn", "1a", 0, 0, 0], ["Mn", "1a", 0.0684, 0.396, 0.5444], ["Mn", "1a", 0.5449, 0.3415, 0.163], ["Mn", "1a", 0.6816, 0.8798, 0.4801], ["C", "1a", 0.1334, 0.2578, 0.7953], ["C", "1a", 0.298, 0.4582, 0.3884], ["C", "1a", 0.3885, 0.9768, 0.2215], ["C", "1a", 0.6379, 0.076, 0.8639], ["C", "1a", 0.7498, 0.7156, 0.1154], ["C", "1a", 0.8982, 0.6379, 0.5894], ["O", "1a", 0.0173, 0.6058, 0.7199], ["O", "1a", 0.1676, 0.1951, 0.9367], ["O", "1a", 0.1759, 0.2732, 0.3383], ["O", "1a", 0.209, 0.9147, 0.1002], ["O", "1a", 0.2595, 0.5928, 0.5041], ["O", "1a", 0.2725, 0.3939, 0.7926], ["O", "1a", 0.4396, 0.8521, 0.2831], ["O", "1a", 0.446, 0.5093, 0.3385], ["O", "1a", 0.5116, 0.1347, 0.9195], ["O", "1a", 0.5232, 0.158, 0.2868], ["O", "1a", 0.579, 0.969, 0.6769], ["O", "1a", 0.6395, 0.5311, 0.058], ["O", "1a", 0.8028, 0.8563, 0.2901], ["O", "1a", 0.8116, 0.7626, 0.9878], ["O", "1a", 0.813, 0.1263, 0.9959], ["O", "1a", 0.8307, 0.5146, 0.4055], ["O", "1a", 0.858, 0.7957, 0.6506], ["O", "1a", 0.9553, 0.1873, 0.6486]], "relaxed_in": "r²SCAN+U (U = 1.7 eV on Mn)", "starting_structure": "a calculated one from the Materials Project"}, "values": {"mean_charges_e": {"Mn": 1.9, "C": 2.4, "O": -1.22}, "charges_of_unlike_sites_e": {"Mn1": 1.92, "Mn2": 1.82, "Mn3": 1.93, "Mn4": 1.91, "C1": 2.36, "C2": 2.37, "C3": 2.42, "C4": 2.42, "C5": 2.42, "C6": 2.38, "O1": -1.17, "O2": -1.25, "O3": -1.22, "O4": -1.24, "O5": -1.13, "O6": -1.22, "O7": -1.19, "O8": -1.27, "O9": -1.19, "O10": -1.21, "O11": -1.22, "O12": -1.22, "O13": -1.22, "O14": -1.19, "O15": -1.23, "O16": -1.3, "O17": -1.25, "O18": -1.24}, "mean_basin_volumes_Å3": {"Mn": 8.9, "C": 3.3, "O": 15.0}}, "ground_state": {"method": "r²SCAN+U", "program": "our DFT code", "energy_above_hull_meV_per_atom": 70, "magnetic_order": "ferrimagnetic", "kind_of_order_is_decided_in_this_method": false}, "notes_on_the_results": {"notes": ["The basins leave out 10% of the cell, where the density is under 0.001 electrons per bohr³.", "The remaining notes are on the crystal's structure and ground state.", "The crystal's relaxation began in space group R3 with 28 atoms in the primitive cell, and didn't keep that symmetry."]}, "run_times": {"this_property": ["Our DFT code, r²SCAN+U single point with Bader charges (28 atoms, 128 k-points, spin-polarised): 3.3 min on 16 vCPUs (Intel Xeon)."]}}